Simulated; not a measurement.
{"formula": "ZnC4N6", "space_group": "Pnma", "property": "electric field gradients and quadrupole couplings", "method": {"name": "r²SCAN+rVV10", "program": "dft", "known_error": "In our tests on 74 crystals, 83 quadrupole couplings of various elements lay typically 10% from the measured ones, and within 25% four times in five, though small ones can be far off."}, "notes": ["The gradients are for atoms at rest. Vzz is the tensor's principal value of largest size. A coupling is the size of eQVzz/h, for the isotope's tabulated quadrupole moment Q (Stone, IAEA, INDC(NDS)-0833, 2021). A site's number counts its element's sites in the structure's order.", "The remaining notes are on the crystal's structure and ground state.", "The gap in r²SCAN+rVV10 is typically 20 to 30% too narrow, by our tests."], "caution": "Some of these results are doubtful; see the notes after them.", "structure": {"cell": {"a": 7.659, "b": 7.6, "c": 11.332}, "sites": [["Zn", "4c", 0.2163, 0.25, 0.1558], ["C", "4c", 0.0643, 0.25, 0.478], ["C", "4c", 0.3627, 0.25, 0.4724], ["C", "8d", 0.2258, 0.1007, 0.7755], ["N", "4c", 0.0042, 0.25, 0.0649], ["N", "4c", 0.1612, 0.25, 0.8039], ["N", "4c", 0.2155, 0.25, 0.5259], ["N", "4c", 0.4188, 0.25, 0.0525], ["N", "8d", 0.2261, 0.0425, 0.2569]], "relaxed_in": "r²SCAN+rVV10", "starting_structure": "a measured one from the Crystallography Open Database"}, "values": {"sites": {"Zn": {"Vzz_1e21_V_per_m2": -0.81, "asymmetry": 0.38, "isotope": "67Zn", "quadrupole_coupling_size_MHz": 2.39, "highest_NQR_line_MHz": 0.698}, "C1": {"Vzz_1e21_V_per_m2": -2.82, "asymmetry": 0.22}, "C2": {"Vzz_1e21_V_per_m2": -2.75, "asymmetry": 0.15}, "C3": {"Vzz_1e21_V_per_m2": -2.97, "asymmetry": 0.06}, "N1": {"Vzz_1e21_V_per_m2": 1.45, "asymmetry": 0.56, "Vzz_axis": "at 87° to its shortest bond (to C)", "isotope": "14N", "quadrupole_coupling_size_MHz": 0.715, "highest_NQR_line_MHz": 0.637}, "N2": {"Vzz_1e21_V_per_m2": 7.82, "asymmetry": 0.31, "Vzz_axis": "along b", "isotope": "14N", "quadrupole_coupling_size_MHz": 3.87, "highest_NQR_line_MHz": 3.2}, "N3": {"Vzz_1e21_V_per_m2": 8.01, "asymmetry": 0.34, "Vzz_axis": "along a", "isotope": "14N", "quadrupole_coupling_size_MHz": 3.96, "highest_NQR_line_MHz": 3.3}, "N4": {"Vzz_1e21_V_per_m2": 1.7, "asymmetry": 0.53, "Vzz_axis": "at 90° to its shortest bond (to C)", "isotope": "14N", "quadrupole_coupling_size_MHz": 0.839, "highest_NQR_line_MHz": 0.739}, "N5": {"Vzz_1e21_V_per_m2": -1.74, "asymmetry": 0.95, "Vzz_axis": "at 21° to its shortest bond (to C)", "isotope": "14N", "quadrupole_coupling_size_MHz": 0.86, "highest_NQR_line_MHz": 0.849}}}, "ground_state": {"method": "r²SCAN+rVV10", "program": "dft", "energy_above_hull_meV_per_atom": 293, "magnetic_order": "none"}, "notes_on_the_results": {"notes": ["By Löwdin's projections, N2's p orbital along the axis of Vzz holds 1.13 electrons, and the two across it 1.47 each on average; N3's p orbital along the axis of Vzz holds 1.13 electrons, and the two across it 1.48 each on average; N5's p orbital along the axis of Vzz holds 1.43 electrons, and the two across it 1.31 each on average. These counts move charge from anions to cations, so they compare only between sites with like neighbours, and to about 0.03 electron. They can explain a change of tens of percent in a gradient, but no smaller one.", "Where the asymmetry is near 1, Vzz's sign and axis say little."]}, "run_times": {"this_property": ["r²SCAN+rVV10 single point with electric field gradients (44 atoms, 72 k-points): 13 s on 16 vCPUs (AMD EPYC).", "r²SCAN+rVV10 single point (44 atoms, 72 k-points): 17 s on 16 vCPUs (AMD EPYC).", "Together these used 8.0 vCPU-minutes."]}}